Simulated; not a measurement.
{"formula": "Zr6AlO", "space_group": "R-3", "property": "optical response and colour of a metal", "method": {"name": "r²SCAN", "program": "dft", "known_error": "In our tests on 21 metals, its reflectance near 633 nm missed the measured one by 4 percentage points in the median, but by 19 to 28 in copper, TiN and AuAl₂, and in an earlier test by 38 in VN."}, "notes": ["The spectrum is that of independent particles, without local fields or spin–orbit coupling. The free electrons' damping isn't calculated, but taken as 0.1 eV. The transitions between bands are smeared by 0.1 eV, and their lifetimes, which would smooth peaks and dips, are left out.", "A reflectance is a flat surface's at normal incidence, and the colour is that of its mirror reflection in daylight. They and ε are means over polarisations. The film is free-standing and has that mean ε, and the sunlight is AM1.5G. The sphere is far smaller than the wavelength, and a value for a range is a mean over photon energy.", "The lowest plasmon is taken as the first energy at which ε₁ rises through zero with an ε₂ under 2, or under 5 if that zero is sharp. The strongest peak of energy loss can lie far higher. Over 8 eV ε₁ often grazes zero, so the plasmon can be many eV wide, and another zero could have counted. Its energy hasn't been tested against measurement."], "structure": {"cell": {"a": 8.475, "c": 7.646}, "sites": [["Zr", "18f", 0.0732, 0.2522, 0.6625], ["Al", "3a", 0, 0, 0], ["O", "3b", 0, 0, 0.5]], "relaxed_in": "r²SCAN", "starting_structure": "a calculated one from the Alexandria database"}, "values": {"unscreened_plasma_energy_of_free_electrons_eV": 2.54, "least_unscreened_plasma_energy_over_polarisations_eV": 2.27, "polarisation_of_plasmon_and_onset": "along c", "lowest_plasmon_eV": 15.38, "interband_onset_eV": null, "reflectance_percent": {"450 nm": 51, "550 nm": 54, "633 nm": 56, "650 nm": 56}, "permittivity_at_633_nm": {"ε1": -0.63, "ε2": 22}, "interband_ε2": {"0.5 eV": 64, "0.75 eV": 44, "1 eV": 41, "1.25 eV": 33, "1.5 eV": 30, "2 eV": 22, "3 eV": 16, "5 eV": 7.6}, "plasmonic_quality_−ε1/ε2_at_633_nm": 0.03, "colour_CIELAB": {"L*": 78, "a*": 1, "b*": 3, "C*": 3}, "sunlight_absorbed_by_an_opaque_piece_percent": 42, "daylight_through_a_10_nm_film_percent": 23, "width_of_hyperbolic_range_eV": 0.0, "absorption_of_a_small_sphere_in_water_um2_per_um3": {"400 to 700 nm": 14, "700 to 1350 nm": 4.5}, "mean_interband_ε2_from_800_to_2500_nm": 41}, "ground_state": {"method": "r²SCAN", "program": "dft", "energy_above_hull_meV_per_atom": 89, "magnetic_order": "none"}, "notes_on_the_results": {"notes": ["The free electrons' plasma energy is 2.54 eV (2.3 across c and 3.0 along c). The plasmon is given for light polarised along c, where the crystal conducts best. That polarisation's ε₁ first rises through zero at 0.77 eV, but with an ε₂ of 37 that is too damped to count as a plasmon. The lowest zero that is sharp, or has little loss, is the plasmon at 15.38 eV.", "For light polarised along c, the ε₂ of the transitions between bands is already over 1 at 0.3 eV, the lowest energy that is looked at, so no onset is given. A clear window, in which it stays under 1 just above the plasmon, is looked for only where the plasmon lies under 5 eV.", "The absorption of a small sphere of it in water has no strong, clear peak between 0.5 and 5 eV, but rises to 68 μm² per μm³ by 5 eV. The sphere's plasmon needs ε₁ near −3.5 and a small ε₂.", "From 2.46 eV to 2.89 eV, ε₁ is negative for one polarisation and positive for another, and that is the widest of several such stretches. But to count as hyperbolic it has to be larger in size than ε₂ in both, and no such range is 0.05 eV wide. Within that stretch it comes nearest at 2.84 eV, where ε is −0.71 + 16i across c and 0.84 + 19i along c."]}, "run_times": {"this_property": ["r²SCAN single point with independent-particle optics (8 atoms, 350 k-points, 76 empty bands): 14 min on 4 vCPUs (AMD EPYC)."]}}